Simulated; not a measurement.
{"formula": "Au13Ge2", "space_group": "P-1", "property": "electric field gradients and quadrupole couplings", "method": {"name": "r²SCAN", "program": "dft", "known_error": "These runs use's own PAW data, which differ from the ground state's."}, "notes": ["The gradients are for atoms at rest. Vzz is the tensor's principal value of largest size. A coupling is the size of eQVzz/h, for the isotope's tabulated quadrupole moment Q (Stone, IAEA, INDC(NDS)-0833, 2021). A site's number counts its element's sites in the structure's order.", "Spin–orbit coupling is left out, which can move the gradients at and beside Au. In our tests it moved some heavy elements' by next to nothing, and Bi's in Bi₂Se₃ by over half."], "caution": "Some of these results are doubtful; see the notes after them.", "values": {"sites": {"Au1": {"Vzz_1e21_V_per_m2": -7.36, "asymmetry": 0.38, "Vzz_axis": "at 32° to its shortest bond (to Ge)", "isotope": "197Au", "quadrupole_coupling_size_MHz": 97.3, "highest_NQR_line_MHz": 49.9}, "Au2": {"Vzz_1e21_V_per_m2": -8.3, "asymmetry": 0.53, "Vzz_axis": "at 58° to its shortest bond (to Au)", "isotope": "197Au", "quadrupole_coupling_size_MHz": 110, "highest_NQR_line_MHz": 57.4}, "Au3": {"Vzz_1e21_V_per_m2": -6.63, "asymmetry": 0.31, "Vzz_axis": "at 73° to its shortest bond (to Ge)", "isotope": "197Au", "quadrupole_coupling_size_MHz": 87.7, "highest_NQR_line_MHz": 44.6}, "Au4": {"Vzz_1e21_V_per_m2": 8.78, "asymmetry": 0.33, "Vzz_axis": "at 33° to its shortest bond (to Ge)", "isotope": "197Au", "quadrupole_coupling_size_MHz": 116, "highest_NQR_line_MHz": 59.1}, "Au5": {"Vzz_1e21_V_per_m2": -6.8, "asymmetry": 0.53, "Vzz_axis": "at 53° to its shortest bond (to Ge)", "isotope": "197Au", "quadrupole_coupling_size_MHz": 89.9, "highest_NQR_line_MHz": 47.0}, "Au6": {"Vzz_1e21_V_per_m2": -9.04, "asymmetry": 0.87, "Vzz_axis": "towards a neighbouring Au", "isotope": "197Au", "quadrupole_coupling_size_MHz": 120, "highest_NQR_line_MHz": 67.0}, "Au7": {"Vzz_1e21_V_per_m2": -7.33, "asymmetry": 0.11, "Vzz_axis": "towards a neighbouring Au", "isotope": "197Au", "quadrupole_coupling_size_MHz": 97.0, "highest_NQR_line_MHz": 48.6}, "Ge": {"Vzz_1e21_V_per_m2": 3.43, "asymmetry": 0.64, "isotope": "73Ge", "quadrupole_coupling_size_MHz": 16.2, "highest_NQR_line_MHz": 2.61}}}, "structure": {"cell": {"a": 5.381, "b": 7.037, "c": 7.665, "alpha": 99.97, "beta": 98.57, "gamma": 102.79}, "sites": [["Au", "1a", 0, 0, 0], ["Au", "2i", 0.041, 0.6916, 0.7292], ["Au", "2i", 0.1973, 0.7223, 0.3975], ["Au", "2i", 0.2541, 0.1383, 0.5008], ["Au", "2i", 0.2749, 0.595, 0.0385], ["Au", "2i", 0.4969, 0.5779, 0.6884], ["Au", "2i", 0.5084, 0.9937, 0.8041], ["Ge", "2i", 0.2043, 0.2512, 0.8292]], "relaxed_in": "r²SCAN", "starting_structure": "a calculated one from the Alexandria database"}, "ground_state": {"method": "r²SCAN", "program": "dft", "energy_above_hull_meV_per_atom": 71, "magnetic_order": "none"}, "notes_on_the_results": {"notes": ["By Löwdin's projections in the DFT code, Au2's d orbitals hold 9.77 electrons, and dxy + dx²−y² − (dxz + dyz)/2 − dz² is +0.01, with z along the axis of Vzz; Au4's d orbitals hold 9.73 electrons, and dxy + dx²−y² − (dxz + dyz)/2 − dz² is +0.03, with z along the axis of Vzz; Au6's d orbitals hold 9.77 electrons, and dxy + dx²−y² − (dxz + dyz)/2 − dz² is +0.01, with z along the axis of Vzz. These counts move charge from anions to cations, so they compare only between sites with like neighbours, and to about 0.03 electron. A positive imbalance makes Vzz more positive, but uneven p orbitals, which aren't counted, often outweigh it.", "The gradient at Au1, Au2, Au3, Au4, Au5, Au6 and Au7 is less sure than the known error says. Those of linear gold(I) were 11 to 38% too small, and those of square-planar gold(III) up to 1.9 mm/s off, most of all where the measured one is near zero.", "At Ge, a coarser mesh of k-points may change the gradient by up to a quarter, or by 0.04 × 10²¹ V/m² where it is small.", "Where the asymmetry is near 1, Vzz's sign and axis say little."]}, "run_times": {"this_property": ["r²SCAN single point with electric field gradients (15 atoms, 756 k-points): 2.5 min on 16 vCPUs (Intel Xeon).", "r²SCAN single point with electric field gradients on a coarser k-mesh as a check (15 atoms, 360 k-points): 2.1 min on 16 vCPUs (Intel Xeon).", "r²SCAN single point (15 atoms, 315 k-points): 67 s on 16 vCPUs (Intel Xeon).", "Together these used 91 vCPU-minutes."]}}